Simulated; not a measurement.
{"formula": "TlCu2OsCl8", "space_group": "P-1", "property": "band gap", "method": {"name": "HSE06, without phonons or spin–orbit coupling", "program": "dft", "known_error": "In our tests on 44 magnetic insulators of 3d metals, HSE06 missed the measured gap, mostly an edge of absorption, by 0.7 eV on average, and was usually too wide."}, "notes": ["Whether the gap is direct is judged in the zone of the magnetic cell, which is twice as large as the crystal's primitive cell and folds its bands.", "Spin–orbit coupling, which is left out, may narrow or close this gap.", "In our tests on 202 insulators with thallium, it took 0.15 eV off the gap in the median, and up to 1.0.", "HSE06 with spin–orbit coupling isn't set up here for magnets.", "The remaining notes are on the crystal's structure and ground state.", "r²SCAN binds monovalent Cu in halides too weakly against divalent Cu and the metal, by 0.3 to 0.5 eV for each Cu atom in our tests against measurement. So it makes the real CuCl, CuBr and CuI unstable, and halides with less Cu too stable.", "A non-collinear magnetic order, of which none was calculated, may be lower.", "Without a U, r²SCAN+rVV10 can turn an insulating oxide or halide with moments into a metal.", "The magnetic orders were compared without spin–orbit coupling, which is strong on Os, and can change which is lowest.", "r²SCAN+rVV10 can give a metal moments that are too large, or that the real one lacks, and can choose the wrong order."], "values": {"band_gap_eV": 0.65, "gap_type": "indirect, but nearly direct", "least_direct_gap_eV": 0.67, "band_gap_with_spin_orbit_eV": null}, "structure": {"cell": {"a": 5.926, "b": 6.456, "c": 8.041, "alpha": 72.88, "beta": 80.83, "gamma": 85.56}, "sites": [["Tl", "1a", 0, 0, 0], ["Cu", "2i", 0.4754, 0.5245, 0.8101], ["Os", "1g", 0, 0.5, 0.5], ["Cl", "2i", 0.08, 0.5157, 0.7742], ["Cl", "2i", 0.1649, 0.8295, 0.3687], ["Cl", "2i", 0.3498, 0.3129, 0.4602], ["Cl", "2i", 0.5104, 0.7702, 0.9598]], "relaxed_in": "r²SCAN+rVV10", "starting_structure": "a calculated one from the Alexandria database"}, "ground_state": {"method": "r²SCAN+rVV10", "program": "dft", "energy_above_hull_meV_per_atom": 48, "band_gap_eV": 0.0, "band_gap_with_spin_orbit_eV": 0.0, "magnetic_order": "antiferromagnetic"}, "notes_on_the_results": {"notes": ["The structure was relaxed as a metal's, since r²SCAN+rVV10 leaves it no gap."]}, "run_times": {"this_property": ["HSE06 single point with band energies, 3 runs (24 atoms, 24 k-points, bands at 7 k-points, spin-polarised): 75 s to 2.2 min each on 32 vCPUs, summing to 4.7 min.", "PBEsol+U single point, 6 runs (24 atoms, 6 k-points, spin-polarised): 8 to 15 s each on 4 vCPUs (AMD EPYC), summing to 69 s.", "PBEsol+U search for the lowest filling of the orbitals (24 atoms, 6 k-points, spin-polarised, light settings): 74 s on 4 vCPUs (AMD EPYC).", "Together these used 2.7 vCPU-hours."]}}